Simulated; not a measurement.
{"formula": "Mg6AuIn2", "space_group": "P-62m", "property": "relaxed structure and formation energy", "method": {"name": "r²SCAN", "program": "dft", "known_error": "On alloys and other crystals with few anions or none in our tests, it missed measured formation enthalpies by 0.05 eV per atom and volumes by 1.5% on average. Its competing phases and elements may have used any of our builds. Put on one zero, their energies agreed within 0.13 meV per atom in nine of ten, but about one magnetic run in fifty ended in another state."}, "notes": ["A learned potential took the relaxation's first steps, and DFT finished it. No distortion of lower symmetry was looked for, except any that an order of spins or orbitals brings, so the crystal may be unstable against one.", "The values with spin–orbit coupling rest on a further run, with no atom moved. All the others leave it out.", "The hull is built from a list of measured and predicted phases of these elements, in the same method. Most of those were relaxed by a learned potential and then loosely by DFT, which in a few left the potential's cell as it was.", "In our tests the cohesive energies of 22 transition metals missed by 0.4 eV per atom on average, and a compound carries its elements' errors in proportion.", "The states at the Fermi level are averaged over about 0.1 eV.", "A label such as Mg1 counts that element's sites, in the structure's order.", "The formation energy is relative to hcp Mg, fcc Au and tetragonal In.", "Our list of phases has no other structure of this formula, so none was compared."], "values": {"formation_energy_eV_per_atom": -0.272, "energy_above_hull_meV_per_atom": 0, "cohesive_energy_eV_per_atom": 2.33, "band_gap_eV": 0.0, "states_at_fermi_level_per_eV_per_atom": 0.37, "unenhanced_sommerfeld_coefficient_mJ_per_K2_per_mol_of_atoms": 0.86, "density_g_per_cm3": 4.91, "volume_Å3_per_atom": 21.49, "magnetic_order": "none", "formation_energy_with_spin_orbit_eV_per_atom": -0.281, "band_gap_with_spin_orbit_eV": 0.0, "states_at_fermi_level_with_spin_orbit_per_eV_per_atom": 0.35, "dimensions_of_bonding": 3, "is_polar": false, "nearest_neighbours_Å": {"Mg–Au": 2.73, "Mg–In": 3.01}, "neighbours": {"Mg1": "1 Au at 2.95 Å, 4 In at 3.09 Å and 8 Mg (4 at 3.15 and 4 at 3.44 Å)", "Mg2": "2 Au at 2.73 Å, 2 In at 3.01 Å and 8 Mg (4 at 3.15 and 4 at 3.44 Å)", "Au": "9 Mg (6 at 2.73 and 3 at 2.95 Å)", "In": "9 Mg (3 at 3.01 and 6 at 3.09 Å) and 2 In at 3.44 Å"}, "shortest_distances_of_other_pairs_Å": {"Au–Au": 3.44}, "lowest_mixture_of_other_formulas": [{"formula": "Mg3Au", "space_group": "P6_3cm", "share_of_atoms": 0.444, "formation_energy_eV_per_atom": -0.434, "structure_is_from": "the Materials Project"}, {"formula": "Mg2In", "space_group": "P-62m", "share_of_atoms": 0.333, "formation_energy_eV_per_atom": -0.13, "structure_is_from": "the Materials Project"}, {"formula": "MgIn", "space_group": "P4/mmm", "share_of_atoms": 0.222, "formation_energy_eV_per_atom": -0.136, "structure_is_from": "the Materials Project"}], "energy_above_that_mixture_meV_per_atom": -6}, "structure": {"cell": {"a": 8.06, "c": 3.438}, "sites": [["Mg", "3f", 0.3663, 0, 0], ["Mg", "3g", 0.7362, 0, 0.5], ["Au", "1a", 0, 0, 0], ["In", "2d", "1/3", "2/3", 0.5]], "relaxed_in": "r²SCAN", "before_relaxation": {"source": "a calculated one from the Alexandria database", "space_group": "P-62m", "cell": {"a": 8.108, "c": 3.484}, "sites": [["Mg", "3f", 0.366, 0, 0], ["Mg", "3g", 0.7361, 0, 0.5], ["Au", "1a", 0, 0, 0], ["In", "2d", "1/3", "2/3", 0.5]]}}, "notes_on_the_results": {"notes": ["The relaxed crystal is itself among the listed phases, one from Alexandria.", "No lower state came from starting with parallel or opposed spins."]}, "run_times": {"relaxation_and_ground_state": ["The learned potential PET-MAD, first guess at the structure, which DFT may not use (9 atoms): 13 s on 4 vCPUs (AMD EPYC).", "r²SCAN single point, 7 runs (9 atoms): from 10 s (250 k-points, light settings) to 19 s (250 k-points, spin-polarised, light settings) on 4 vCPUs, summing to 1.9 min.", "r²SCAN single point, 3 runs (18 atoms, spin-polarised, light settings): from 12 s (5×5×5 k-mesh) to 29 s (180 k-points) on 16 vCPUs (AMD EPYC), summing to 55 s.", "r²SCAN relaxation (9 atoms, 275 k-points, 5 steps): 20 s on 4 vCPUs (AMD EPYC).", "r²SCAN single point with band energies (9 atoms, 300 k-points, bands at 118 k-points): 10 s on 16 vCPUs (AMD EPYC).", "r²SCAN single point with density of states (9 atoms, 144 k-points, 1,152-point k-mesh for the density of states): 20 s on 4 vCPUs (AMD EPYC).", "r²SCAN+SOC single point with density of states (9 atoms, 144 k-points, 1,152-point k-mesh for the density of states): 25 s on 16 vCPUs (AMD EPYC).", "Together these used 35 vCPU-minutes."]}}